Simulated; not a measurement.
{"film": "amorphous In–Ga–Zn oxide (In:Ga:Zn = 1:3:6)", "defect": "an oxygen vacancy", "method": "Plane-wave PAW DFT in VASP 6.6.1, with the potentials In_d, Ga_d_GW, Zn, O and H, at 450 eV, in a periodic amorphous cell of about 72 metal atoms, made self-consistent at the one k-point (¼, ¼, ¼). Each run begins with a rough one in PBEsol, which in a charged cell gives a BRMIX warning, as it starts from neutral atoms. Every run is a single point at a structure that r²SCAN relaxed in our DFT code, in a cell that a learned potential had quenched. A defect's structure is a minimum from a search about one site. It needn't be the lowest there, nor its charge the stable one. The cell has one defect for about 100 O, and a uniform background cancels any charge. Its O are matched to the perfect film's by the least movement, which also names any vacant site, and a distance from the defect is from the nearest of that site and its H. r²SCAN and LAK are meta-GGAs, and HSE06 is a screened hybrid. A shift is a core electron's binding energy, as XPS sees it, less its element's mean in the perfect cell. An initial-state shift has no hole, and is that of the depth of r²SCAN's 1s level, for the metals too. A shift with the hole comes from the cost in total energy of taking an electron from one atom's O 1s, In 3d, Ga 2p or Zn 2p shell and out of the cell, while the valence electrons relax, without spin, and the atoms and the other core electrons are held. That cost less the 1s level's depth is set against its mean over eight O, or two atoms of that metal, drawn at random from the perfect cell, and the difference is added to the initial-state shift. A defect's cell is aligned with the perfect one on the levels of the half of the atoms that lie furthest from the defect. The atoms described are any hydroxyl's O, the nearest metal to any H on metal and, where electrons are trapped, the nearby metal or pair of metals whose spheres gain most s electrons in r²SCAN. Beside an H, those must also match the metals that hold the electrons in our DFT code. If that leaves no O or no metal, the most changed one is added, which is that within 4 Å whose 1s level the defect moves most, up or down. In, Ga and Zn count as bonded to O within 2.65, 2.35 and 2.5 Å, and to H within 2.45, 2.2 and 2.25, and H to O within 1.3.", "film's_making": "The film is modelled by 8 cubic, periodic and stoichiometric cells of 154 atoms, with no surface and no hydrogen of their own. A learned potential cooled each from a melt, at 10 K/ps from 1,900 to 700 K, at no pressure. r²SCAN relaxed the cells to zero pressure, though a cube keeps a shear stress of about 1 GPa, and aged them: it put a vacancy (neutral, and +2) or a proton at each O, or a hydride beside each metal atom, relaxed, undid that and relaxed again, and kept any form that was over 0.04 eV lower with no O–O or metal–metal bond. A wider search can still find lower ones. A sputtered or ALD film isn't made so, and its structure may differ.", "known_errors": "An initial-state shift can have the wrong sign beside a defect: in our first 450 or so defects, r²SCAN's hole added 0.4 to 1.0 eV at a hydroxyl, and took 0.3 to 1.0 eV from a metal with trapped electrons, 0.2 ± 0.1 from a hydride's metal and 0.1 ± 0.2 from an O beside a vacancy. Beside a charged defect that was alone, with no free carriers, the shifts would be roughly 0.2 eV higher for each positive charge and lower for each negative one, which can be 100% of them, and that isn't added. The few drawn atoms leave the zero of the shifts with a hole unsure by about 0.04 eV, or 8% of a shift of 0.5 eV. In five defects' cells, a cutoff of 600 eV or four k-points moved r²SCAN's shifts by at most 0.01 eV, or 2% of their mean size. Between gases, such shifts were within about 5% of those of PySCF with all electrons, though each metal had only two or three gases. No larger cell was tried, and no second code has repeated a film.", "lab_check": "Against hydroxyls' measured O 1s shifts in eight crystalline hydroxides and oxyhydroxides, r²SCAN's were 14% (0.16 eV) off on average, mostly too small, which passes our bar of 25%. LAK's and HSE06's were 12% off. In amorphous InGaZnO₄, ZnGa₂O₄ and ZnAl₂O₄, seven separations of O 1s from a metal's line, less the same in that metal's own oxide, were 92% (0.23 eV) off in r²SCAN, which misses that bar, though the sources themselves scatter by 0.1 to 0.3 eV. The shifts of metal–metal bonds in GaSe and InSe had the right sign and were 33% too small, but are too few for a test. No shift at a vacancy or a hydride was checked.", "series": "XPS shifts: oxygen vacancies in amorphous In–Ga–Zn oxide (In:Ga:Zn = 1:3:6)", "cell": {"name": "cell 6, site 112", "atoms_with_no_defect": "In7 Ga21 Zn42 O84", "side_Å": 12.43, "film's_density_g/cm³": 5.44}, "charge": "+2", "metals_about_the_vacant_site_in_the_perfect_film": "GaZn3", "atoms_within_4_Å_of_the_defect_or_described_below,_by_their_numbers_in_this_cell,_xyz_in_Å": "the vacant site: 0.00 0.00 0.00; O 143: 0.30 -1.56 -0.44; Zn 49: -1.13 0.93 1.38; Zn 51: -1.59 -0.98 -0.84; O 74: -1.95 0.86 -0.26; Ga 22: 1.97 -0.90 -0.01; O 148: 2.06 -0.08 -1.73; Zn 40: 0.49 -0.98 -2.54; Ga 7: 1.87 1.74 -1.51; O 94: 0.29 -1.96 2.24; O 123: 0.19 2.26 -1.96; O 120: 2.80 -0.16 1.40; O 138: -0.09 2.12 2.33; Zn 31: -1.41 2.67 -1.01; O 147: -1.48 -0.70 -2.78; O 99: 2.35 2.32 0.15; O 114: -2.16 -0.25 2.56; O 93: -2.32 -2.45 0.19; In 4: -0.22 -3.38 0.64; Ga 26: -0.80 -1.21 3.52; O 115: 3.10 -2.29 -0.72", "about_this_form": ["A wider search in r²SCAN has since found a lower form at this site and charge.", "The film doesn't go back once this defect is undone, so its changes include a lasting rearrangement."], "atoms": [{"line": "O 1s of atom 94", "is": "the most changed O within 4 Å", "neighbours_(and_how_many_O_each_metal_has)": "Ga at 1.84 Å (4 O), Zn at 1.93 Å (4 O), In at 2.21 Å (6 O)", "from_the_defect_Å": 3.0, "in_the_perfect_film": "Ga at 1.87 Å (4 O), Ga at 1.94 Å (4 O), Zn at 2.02 Å (4 O), In at 2.28 Å (6 O)", "moved_from_there_Å": 0.15, "initial-state_shift_in_r²SCAN_eV": -0.33, "of_which_the_change_from_the_perfect_film_eV": -0.97, "shift_with_the_hole_eV": {"r²SCAN": -0.44, "LAK": -0.43, "HSE06": -0.44}}, {"line": "Zn 2p of atom 49", "is": "the most changed metal within 4 Å", "neighbours": "O at 1.84, 1.85 and 1.96 Å; nearest metal Zn at 2.96 Å", "from_the_defect_Å": 2.01, "in_the_perfect_film": "O at 1.93, 1.94, 1.94 and 2.02 Å; nearest metal Zn at 2.67 Å", "moved_from_there_Å": 0.15, "initial-state_shift_in_r²SCAN_eV": 1.2, "of_which_the_change_from_the_perfect_film_eV": 0.85, "shift_with_the_hole_eV": {"r²SCAN": 1.06, "LAK": 1.07, "HSE06": 1.12}}], "other_atoms_within_4_Å": {"columns": "the atom (and its neighbours), its distance from the defect in Å, its initial-state shift in r²SCAN, and the change in that from the perfect film, in eV", "rows": ["O 143 (InGaZn2, was InGa2Zn) 1.65 0.11 0.12", "Zn 51 (4 O) 2.05 0.34 0.05", "O 74 (Zn4) 2.15 0.55 0.64", "Ga 22 (4 O) 2.17 0.41 0.34", "O 148 (Ga2Zn2, was GaZn2) 2.69 0.39 0.82", "Zn 40 (4 O, was 5 O) 2.76 0.60 0.33", "Ga 7 (4 O) 2.97 -0.49 0.11", "O 123 (GaZn2) 3.00 -0.46 0.09", "O 120 (GaZn2) 3.13 0.04 -0.09", "O 138 (Ga2Zn, was Ga2Zn2) 3.15 0.68 -0.37", "Zn 31 (4 O) 3.18 -0.07 0.19", "O 147 (GaZn3) 3.22 0.27 -0.18", "O 99 (GaZn2) 3.31 -0.36 -0.01", "O 114 (Ga2Zn2) 3.36 0.85 0.01", "O 93 (In2Zn2) 3.38 0.29 0.08", "In 4 (6 O) 3.45 -0.11 -0.12", "Ga 26 (4 O) 3.81 -0.19 -0.36", "O 115 (Ga2Zn2, was GaZn3) 3.92 0.74 0.45"]}, "initial-state_shifts_in_r²SCAN_of_the_cell's_83_O": {"mean_change_from_the_perfect_film_of_the_12_within_4_Å_eV": 0.05, "greatest_eV": {"here": 0.85, "at_the_same_sites_in_the_perfect_film": 1.05}, "number_over_+0.8_eV": {"here": 1, "at_the_same_sites_in_the_perfect_film": 3}}, "rough_addition_to_the_shifts_beside_the_defect_if_it_were_alone,_with_no_background_or_free_carriers,_as_a_point_charge_in_the_film's_calculated_static_permittivity_eV": 0.46, "mean_seconds_for_one_hole_on_16_vCPUs,_with_the_last_two_starting_from_r²SCAN's_orbitals": {"the start in PBEsol": 196, "r²SCAN": 251, "LAK": 310, "HSE06": 2185}, "run_times": ["r²SCAN ground state, with core levels and field gradients, in VASP, 2 runs (153 to 154 atoms): 434 to 523 s each on 16 vCPUs (AMD EPYC, Intel Xeon).", "single points with a core hole in r²SCAN, then LAK, then HSE06, in VASP, 2 runs (153 atoms): 2,021 to 3,868 s each on 16 vCPUs (AMD EPYC, Intel Xeon).", "LAK ground state, with core levels and field gradients, in VASP (153 atoms): 736 s on 16 vCPUs (Intel Xeon).", "HSE06 ground state, with core levels and field gradients, in VASP (153 atoms): 2,701 s on 16 vCPUs (AMD EPYC)."]}